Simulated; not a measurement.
{"formula": "Sc2PdPt2Zn", "space_group": "Ibam", "property": "orbital make-up of the electronic states", "method": {"name": "r²SCAN, with Löwdin's projections of the states", "program": "our DFT code", "known_error": "In our tests on 61 crystals, our DFT code and VASP agreed within 0.05 eV on a centre and 1 point on a share nine times in ten, but another choice of orbitals often changes a share by 10 to 60% of itself, and typically moves a centre by 0.1 eV, or by 0.3 for an early metal's d and 0.7 for a metal's p."}, "notes": ["Our DFT code projects the states on free atoms' orbitals, made orthogonal by Löwdin's method, and our own script averages over energy, so counts and shares are approximate.", "A shell's centre is the mean energy of the middle 80% of its filled states, over all its element's atoms, and its marks are the means around their 10% and 90% points. Its count includes its share of the bonds, so a formally empty shell has one too.", "In our tests against measurement (in arXiv:1505.05245 and arXiv:2007.11150), r²SCAN put the d states of Zn and Cd 1.6 to 3.2 eV too high.", "Energies are from the Fermi level, and states are counted down to −12 eV, or −17 for Sc 3d and Zn 3d. A shell may have gaps between its marks, so its centre is a mean and needn't be a level. Weight in a distant band can pull a mark far out, and the centre too.", "Densities of states are of both spins, and are converged to about 5%, except beside narrow peaks and in dips. Those at the Fermi level are averaged over about 0.1 eV, so beside a steep edge they take in its tail.", "The d shell of Sc is wide enough to take in part of the neighbours' states, so its weight in the filled states and at the Fermi level can be too high.", "These states are calculated without spin–orbit coupling, which would split Pt 5d."], "caution": "Some of these results are doubtful; see the notes after them.", "structure": {"cell": {"a": 5.387, "b": 14.137, "c": 5.47}, "sites": [["Sc", "8j", 0.2167, 0.1746, 0], ["Pd", "4a", 0, 0, 0.25], ["Pt", "8j", 0.2148, 0.3648, 0], ["Zn", "4b", 0.5, 0, 0.25]], "relaxed_in": "r²SCAN", "starting_structure": "a calculated one from the Alexandria database"}, "values": {"filled_shells": {"Sc 3d": {"electrons_per_atom": 1.7, "centre_eV": -2.61, "lower_mark_eV": -4.9, "upper_mark_eV": -0.4}, "Pd 4d": {"electrons_per_atom": 9.4, "centre_eV": -2.98, "lower_mark_eV": -4.9, "upper_mark_eV": -1.4}, "Pt 5d": {"electrons_per_atom": 9.1, "centre_eV": -3.67, "lower_mark_eV": -4.9, "upper_mark_eV": -2.1}, "Zn 3d": {"electrons_per_atom": 10.0, "centre_eV": -7.59, "lower_mark_eV": -7.9, "upper_mark_eV": -6.8}}, "states_at_the_fermi_level_per_eV_per_atom": 0.46, "mean_states_per_eV_per_atom_in_ranges_from_the_fermi_level": {"−1.5 to 0 eV": 0.47, "−0.3 to 0 eV": 0.38, "0 to 0.3 eV": 0.49, "0 to 1.5 eV": 0.56}, "shares_at_the_fermi_level_percent": {"Sc 3d": 42, "Pt 5d": 9, "Pd 4d": 7, "the rest": 42}, "states_at_the_fermi_level_per_eV_per_atom_of_its_element": {"Sc 3d": 0.57, "Pd 4d": 0.19, "Pt 5d": 0.13, "Zn 3d": 0.007}}, "ground_state": {"method": "r²SCAN", "program": "our DFT code", "energy_above_hull_meV_per_atom": 82, "magnetic_order": "none"}, "notes_on_the_results": {"notes": ["Within 1.5 eV of the Fermi level the density of states, per eV and atom and averaged over about 0.1 eV, is highest (0.68) at +0.70 eV. Within 1.5 eV of the Fermi level it is lowest (0.31) at −0.25 eV.", "The rest of the states lies in shells that aren't named, such as most elements' outer s, or in no orbital, as between the atoms. At the Fermi level it is so large that the named shells are a poor description. Most metals' empty p shells aren't projected on, so their neighbours' counts and shares take in part of that weight."]}, "run_times": {"this_property": ["Our DFT code, r²SCAN single point with density of states (12 atoms, 7×7×7 k-mesh, 13×13×13 k-mesh for the density of states): 33 s on 16 vCPUs (AMD EPYC)."]}}